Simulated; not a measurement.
{"material": "amorphous Zr₈₀Si₁₀Ta₁₀ oxide", "family": "amorphous high-κ oxides", "design": {"base": "Zr", "second": "Si", "second_percent": 10, "third": "Ta", "third_percent": 10, "fourth": null, "fourth_percent": 0, "nitrogen": 0}, "nominal_atomic_percent": {"O": 67.21, "Si": 3.28, "Ta": 3.28, "Zr": 26.23}, "method": "One cell of this glass, which learned potentials quenched from the melt and DFT then relaxed. One cell's values scatter about the glass's. Springs kept the hot anions from pairing. So fast a quench leaves more disorder than a real glass has, and the composition may really crystallise or unmix. VASP then calculated the cells in r²SCAN+rVV10 at one k-point, without spin. A cell counts as relaxed if no force is over 0.15 eV/Å. A learned potential proposes how the ions follow a strain or a field, and directions in which it slides are pinned. That can leave one cell's modulus a fifth too high. The moduli are Voigt's averages, an upper bound. Neighbours are counted within 1.32 times the cation's usual distance to its three nearest anions, and their means are over the cations. The mean bond length averages each kind of bond's median. The formation energy is from the elements' crystals and molecules, whose runs had their own cutoff and k-meshes, with no correction. The electrons' responses are plain r²SCAN's. The spectrum is of independent electrons on a finer mesh, with the empty bands raised by HSE06's shift. Tauc's line is fitted where α is 30,000 to 200,000 per cm, and no gap is given where it ends well below the cells' lowest transitions. The index is at 633 nm, from ε∞ in a finite field, with that spectrum's dispersion.", "check_against_measurements": {"summary": "Against measurements on dense films and bulk glasses of oxides and oxynitrides, this method's mean error, and its root-mean-square error in a change, were: density 1% low and 5% (45 cases); Young's modulus 18% low and 21% (29 cases); index 1% high and 3% (34 cases); dielectric constant κ 3% low and 37% (76 cases); Tauc gap 13% low and 23% (31 cases, and 1 with no value). Over amorphous materials of all sorts, they were 1% high and 2% for 50 bond lengths, and 1% high and 13% for 53 coordination numbers. No formation energy or thermal conductivity was compared.", "properties": {"density": {"bar": "met", "least_change_taken_as_resolved": "12%"}, "Young's modulus": {"bar": "missed, with an error in a change of 21% (23% among films), against a bar of 11% and 64% for predicting no change", "least_change_taken_as_resolved": "26%"}, "refractive index": {"bar": "missed, with an error in a change of 4.1% among films, against a bar of 3.5% and 19% for predicting no change", "least_change_taken_as_resolved": "7%"}, "dielectric constant κ": {"bar": "missed, with an error in a change of 37% (45% among films), against a bar of 15% and 90% for predicting no change", "least_change_taken_as_resolved": "57%"}, "Tauc gap": {"bar": "missed, with an error in a change of 23%, against a bar of 9% and 39% for predicting no change", "least_change_taken_as_resolved": "26%"}, "mean bond length": {"bar": "missed, with an error in a change of 2.7% among films, against a bar of 2% and 22% for predicting no change", "least_change_taken_as_resolved": "4%"}, "mean coordination number": {"bar": "missed, with an error in a change of 13% (15% among films), against a bar of 10% and 69% for predicting no change", "least_change_taken_as_resolved": "17%"}}}, "known_limit": "In the comparison with measurements, five of nine films with much La or Zr had a calculated κ of 1.6 to 1.8 times the measured one, though two of LaLuO₃ had a third too little. So a rise in κ that comes from adding either may not be real.", "atoms_in_the_cell": {"O": 68, "Si": 3, "Ta": 4, "Zr": 26}, "density_g_per_cm3": 5.676, "youngs_modulus_gpa": 122.362, "mean_coordination": 6.152, "mean_bond_length_angstrom": 2.088, "formation_energy_ev_per_atom": -3.496, "static_dielectric_constant": 20.726, "refractive_index": 2.152, "tauc_gap_ev": 4.886, "bulk_modulus_gpa": 120.373, "shear_modulus_gpa": 45.981, "electronic_dielectric_constant": 4.471, "hse06_gap_between_levels_at_gamma_ev": 4.671, "failures": [], "structure_from_the_learned_potential": {"cubic_cell_side_angstrom": 10.795, "positions_angstrom": {"O": [[4.803, 7.747, 7.66], [1.028, 5.566, 10.742], [8.851, 1.186, 5.773], [9.489, 3.281, 7.58], [5.165, 2.09, 5.257], [10.742, 9.102, 1.221], [6.233, 0.83, 10.449], [0.888, 4.55, 7.192], [10.303, 3.419, 4.946], [8.457, 5.101, 3.546], [6.973, 9.497, 6.043], [10.242, 0.422, 9.664], [0.439, 3.186, 9.641], [5.415, 10.666, 1.726], [10.102, 9.847, 7.199], [7.199, 6.006, 6.264], [3.718, 10.526, 3.7], [8.29, 2.376, 3.576], [1.435, 8.581, 9.694], [3.109, 2.641, 7.026], [6.635, 7.415, 4.246], [3.28, 6.34, 4.542], [8.454, 5.48, 8.85], [0.18, 1.314, 4.011], [6.724, 5.604, 1.704], [8.398, 2.18, 9.46], [3.525, 1.76, 1.532], [7.419, 0.329, 7.97], [2.578, 10.233, 1.15], [1.582, 4.131, 2.4], [3.907, 5.598, 1.776], [0.601, 5.91, 4.509], [1.37, 7.891, 5.63], [4.392, 9.577, 9.447], [10.239, 6.481, 2.268], [0.739, 1.438, 1.099], [0.629, 1.839, 7.375], [6.376, 0.211, 4.005], [5.16, 4.685, 4.953], [2.871, 2.211, 3.826], [6.199, 6.567, 9.987], [3.553, 4.02, 10.483], [5.6, 4.131, 8.828], [8.62, 0.827, 1.279], [8.705, 7.143, 0.56], [7.231, 8.802, 2.204], [9.319, 8.066, 4.097], [4.955, 10.748, 6.99], [2.465, 9.412, 7.523], [7.628, 7.997, 7.857], [2.355, 4.188, 5.101], [2.29, 0.539, 5.871], [6.627, 3.409, 0.24], [4.628, 1.684, 9.003], [1.831, 7.351, 1.894], [9.808, 6.866, 6.687], [2.019, 6.885, 7.828], [3.537, 7.128, 10.544], [6.654, 2.623, 7.229], [7.257, 9.113, 10.002], [9.948, 7.675, 9.28], [9.479, 3.688, 1.471], [1.354, 9.647, 3.737], [5.401, 3.344, 2.731], [3.801, 5.464, 6.895], [4.48, 8.51, 5.11], [4.397, 8.108, 2.12], [2.389, 0.623, 9.639]], "Si": [[9.534, 1.984, 4.514], [0.263, 3.309, 8.035], [3.36, 7.126, 1.412]], "Ta": [[2.005, 5.895, 6.045], [7.916, 7.181, 9.601], [6.476, 2.411, 9.24], [3.313, 8.057, 8.843]], "Zr": [[6.186, 9.451, 8.158], [8.117, 7.923, 5.761], [5.316, 4.981, 0.027], [10.513, 4.629, 3.154], [3.647, 4.433, 3.488], [0.498, 7.817, 3.565], [6.626, 0.828, 5.949], [7.421, 3.773, 2.301], [1.912, 0.647, 2.687], [0.944, 10.325, 10.731], [5.12, 6.632, 5.687], [1.553, 2.394, 5.492], [9.702, 2.058, 0.229], [9.39, 0.855, 7.852], [2.721, 9.492, 5.302], [0.326, 8.262, 7.731], [8.072, 6.932, 2.55], [5.51, 9.143, 3.381], [4.861, 1.429, 3.293], [3.207, 0.723, 7.797], [7.259, 10.301, 0.84], [1.79, 3.837, 0.36], [4.836, 3.606, 6.755], [8.837, 5.12, 7.015], [4.136, 0.544, 0.073], [0.073, 7.262, 0.329]]}}, "structure_relaxed_by_dft": {"cubic_cell_side_angstrom": 10.768, "positions_angstrom": {"O": [[4.793, 7.736, 7.634], [1.021, 5.488, 0.019], [8.823, 1.167, 5.771], [9.493, 3.226, 7.568], [5.143, 2.105, 5.227], [10.698, 9.068, 1.216], [6.22, 0.825, 10.414], [0.916, 4.5, 7.16], [10.246, 3.416, 4.965], [8.437, 5.1, 3.566], [6.952, 9.513, 6.035], [10.188, 0.398, 9.658], [0.433, 3.161, 9.646], [5.394, 10.648, 1.714], [9.994, 9.789, 7.166], [7.192, 6.006, 6.233], [3.714, 10.494, 3.689], [8.207, 2.384, 3.62], [1.426, 8.55, 9.666], [3.1, 2.643, 6.999], [6.656, 7.433, 4.246], [3.284, 6.337, 4.518], [8.439, 5.453, 8.744], [0.148, 1.328, 3.982], [6.688, 5.601, 1.72], [8.393, 2.186, 9.444], [3.482, 1.792, 1.499], [7.354, 0.389, 7.971], [2.563, 10.211, 1.163], [1.584, 4.092, 2.429], [3.88, 5.574, 1.76], [0.601, 5.893, 4.509], [1.386, 7.875, 5.62], [4.373, 9.564, 9.425], [10.215, 6.468, 2.279], [0.734, 1.456, 1.097], [0.67, 1.8, 7.402], [6.362, 0.219, 3.979], [5.179, 4.689, 4.931], [2.858, 2.188, 3.826], [6.191, 6.522, 9.927], [3.543, 3.998, 10.422], [5.587, 4.11, 8.798], [8.584, 0.867, 1.315], [8.682, 7.047, 0.545], [7.231, 8.789, 2.186], [9.317, 8.073, 4.09], [4.906, 10.723, 6.935], [2.447, 9.394, 7.51], [7.59, 7.987, 7.824], [2.368, 4.181, 5.086], [2.26, 0.548, 5.839], [6.616, 3.389, 0.234], [4.618, 1.671, 8.952], [1.827, 7.341, 1.888], [9.798, 6.832, 6.657], [2.008, 6.853, 7.813], [3.534, 7.116, 10.52], [6.683, 2.667, 7.178], [7.263, 9.076, 9.973], [9.929, 7.614, 9.25], [9.439, 3.682, 1.499], [1.352, 9.64, 3.743], [5.364, 3.345, 2.705], [3.804, 5.459, 6.873], [4.486, 8.484, 5.09], [4.408, 8.08, 2.111], [2.366, 0.644, 9.628]], "Si": [[9.481, 1.979, 4.512], [0.289, 3.284, 8.041], [3.355, 7.111, 1.411]], "Ta": [[2.024, 5.892, 6.025], [7.914, 7.135, 9.548], [6.475, 2.391, 9.197], [3.303, 8.031, 8.816]], "Zr": [[6.164, 9.449, 8.14], [8.13, 7.951, 5.763], [5.296, 4.956, 0.016], [10.489, 4.624, 3.16], [3.641, 4.428, 3.477], [0.507, 7.809, 3.564], [6.605, 0.847, 5.917], [7.388, 3.784, 2.312], [1.887, 0.651, 2.698], [0.937, 10.281, 10.707], [5.158, 6.627, 5.676], [1.538, 2.411, 5.494], [9.673, 2.075, 0.251], [9.357, 0.869, 7.855], [2.741, 9.483, 5.296], [0.309, 8.237, 7.699], [8.055, 6.929, 2.551], [5.508, 9.131, 3.374], [4.832, 1.43, 3.273], [3.167, 0.732, 7.78], [7.255, 10.284, 0.832], [1.819, 3.741, 0.398], [4.833, 3.611, 6.728], [8.832, 5.057, 6.901], [4.124, 0.543, 0.067], [0.077, 7.201, 0.333]]}}, "run_times": ["melt and quench on the learned potential PET-MAD-S 1.6 (with VASP's single points, to correct its pressure), 6 runs (100 to 101 atoms): 7,303 to 11,022 s each on 4 vCPUs (AMD EPYC).", "r²SCAN+rVV10 relaxation in VASP, 6 runs (100 to 101 atoms): 326 to 713 s each on 16 vCPUs (AMD EPYC, Intel Xeon).", "r²SCAN response to a field in VASP, 4 runs (100 to 101 atoms): 1,752 to 2,293 s each on 16 vCPUs (AMD EPYC, Intel Xeon).", "r²SCAN+rVV10 force constants in VASP, 4 runs (100 to 101 atoms): 612 to 753 s each on 16 vCPUs (AMD EPYC, Intel Xeon).", "r²SCAN+rVV10 elastic constants in VASP, 6 runs (100 to 101 atoms): 937 to 1,343 s each on 16 vCPUs (AMD EPYC).", "HSE06 levels in VASP, 4 runs (100 to 101 atoms): 214 to 293 s each on 16 vCPUs (AMD EPYC, Intel Xeon).", "r²SCAN optical spectrum in VASP, 4 runs (100 to 101 atoms): 733 to 1,286 s each on 16 vCPUs (AMD EPYC, Intel Xeon)."]}